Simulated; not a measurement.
{"formula": "Ta5MnRu4", "space_group": "P4/mmm", "property": "a calculation that gave no result", "of": {"calculation": "magnetocrystalline anisotropy", "settings": {"functional": "r2SCAN", "self-consistent": false}}, "method": {"name": "magnetocrystalline anisotropy, for the crystal as relaxed in r²SCAN", "program": "dft"}, "caution": "The crystal's structure or ground state is in some doubt; see the notes after the results.", "structure": {"cell": {"a": 3.052, "c": 16.569}, "sites": [["Ta", "1a", 0, 0, 0], ["Ta", "2g", 0, 0, 0.205], ["Ta", "2g", 0, 0, 0.408], ["Mn", "1d", 0.5, 0.5, 0.5], ["Ru", "2h", 0.5, 0.5, 0.0969], ["Ru", "2h", 0.5, 0.5, 0.3122]], "relaxed_in": "r²SCAN", "starting_structure": "a calculated one from the Alexandria database"}, "ground_state": {"method": "r²SCAN", "program": "dft", "energy_above_hull_meV_per_atom": 69, "magnetic_order": "antiferromagnetic", "kind_of_order_is_decided_in_this_method": false}, "notes_on_the_results": {"notes": ["The anisotropy is not settled, since the spins' response to spin–orbit coupling could not be solved.", "The remaining notes are on the crystal's structure and ground state.", "The magnetic order is undecided, since the lowest states are too close to rank with confidence. DFT often gives a metal weak moments that the real one lacks, so this one's may not be real."]}, "run_times": {"this_calculation": ["r²SCAN single point with force-theorem magnetic anisotropy, stopped by an error (20 atoms, 162 k-points, spin-polarised): 2.8 min on 16 vCPUs (Intel Xeon)."]}}